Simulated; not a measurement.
{"film": "amorphous In–Ga–Zn oxide (In:Ga:Zn = 5:1:6)", "defect": "none", "method": "Plane-wave PAW DFT in VASP 6.6.1, with the potentials In_d, Ga_d_GW, Zn, O and H, at 450 eV, in a periodic amorphous cell of about 72 metal atoms, made self-consistent at the one k-point (¼, ¼, ¼). Each run begins with a rough one in PBEsol, which in a charged cell gives a BRMIX warning, as it starts from neutral atoms. Every run is a single point at a structure that r²SCAN relaxed in our DFT code, in a cell that a learned potential had quenched. The O K edge is the absorption of X-rays by one O's 1s electron, in the dipole approximation, as the mean of three polarisations. The cell is made self-consistent, without spin, with a whole 1s electron or half of one taken from that O and from the cell, in the meta-GGA r²SCAN or LAK. With that density held, the empty levels are found at four special k-points. A line's energy is its level, plus the cost in total energy of the whole hole in the same functional, plus one constant for each method, which puts crystalline ZnO's highest peak at 537.6 eV, the median of seven published spectra, which span 1.1 eV. Lines are Gaussians, 1 eV wide at half height, and there are no vibrations or excitations of a second electron. Everything is for 528 to 548 eV. The edge is where the cross-section first reaches 0.25 Mb, the mean energy is weighted by it, and a peak is a maximum that stands out by 3% of the highest. An initial-state shift is the depth of r²SCAN's 1s level with no hole, less the mean in the perfect cell. The O were drawn at random. In, Ga and Zn count as bonded to O within 2.65, 2.35 and 2.5 Å, and to H within 2.45, 2.2 and 2.25, and H to O within 1.3.", "film's_making": "The film is modelled by 7 cubic, periodic and stoichiometric cells of 162 atoms, with no surface and no hydrogen of their own. A learned potential cooled each from a melt, at 10 K/ps from 1,900 to 700 K, at no pressure. 1 more of this film's cells was dropped for beginning to crystallise. r²SCAN relaxed the cells to zero pressure, though a cube keeps a shear stress of about 1 GPa, and aged them: it put a vacancy (neutral, and +2) or a proton at each O, or a hydride beside each metal atom, relaxed, undid that and relaxed again, and kept any form that was over 0.04 eV lower with no O–O or metal–metal bond. A wider search can still find lower ones. A sputtered or ALD film isn't made so, and its structure may differ.", "known_errors": "At three sites in r²SCAN with a whole hole, a 3×3×3 mesh in place of the four k-points changed the cross-section by 1% on average, and moved the edge and peaks by at most 0.1 eV, though a faint peak can come or go. No larger cell was tried, and no second code has repeated a spectrum.", "lab_check": "Six measured peaks of crystalline β-Ga₂O₃, In₂O₃ and Mg(OH)₂ were compared with our nearest ones. On the scale that we had fixed beforehand, from the highest peaks of ZnO and MgO, r²SCAN's with a whole hole were 1.0 eV off on average, or 30% of the peaks' spacing, which misses our bar of 15%. That matched different peaks of MgO, so after seeing the spectra we set the scale here on ZnO alone. On it the miss is 0.5 eV (15%) with a whole hole in either functional, which is no fresh test. Half a hole does as well on the oxides, but gives no separate first peak in the hydroxide. The heights weren't checked, and we found no measured spectrum of a film like these or of a defect.", "series": "O K edges: perfect cells of amorphous In–Ga–Zn oxide (In:Ga:Zn = 5:1:6)", "cell": {"name": "cell 4", "atoms": "In30 Ga6 Zn36 O90", "side_Å": 12.75, "film's_density_g/cm³": 6.14}, "atoms": [{"O": "atom 130", "neighbours_(and_how_many_O_each_metal_has)": "Zn at 1.96 Å (4 O), Zn at 1.99 Å (5 O), Zn at 2.07 Å (4 O), In at 2.18 Å (5 O)", "initial-state_shift_in_r²SCAN_eV": -0.02, "cross-section_in_Mb_at_every_0.5_eV_from_528_eV": {"r²SCAN, whole hole": "0.00 0.00 0.00 0.00 0.00 0.02 0.06 0.16 0.34 0.65 0.89 0.90 0.90 1.00 1.02 0.92 0.83 0.68 0.57 0.54 0.53 0.48 0.42 0.43 0.47 0.49 0.50 0.51 0.46 0.41 0.40 0.42 0.42 0.39 0.41 0.46 0.53 0.52 0.47 0.45 0.45"}, "peaks_in_eV_(and_Mb)": {"r²SCAN, whole hole": "533.2 (0.92), 534.8 (1.03), 541.3 (0.51), 546.2 (0.53)", "r²SCAN, half a hole": "535.6 (1.18), 541.1 (0.61), 545.9 (0.61)", "LAK, whole hole": "533.0 (0.94), 534.8 (1.00), 541.4 (0.49), 546.1 (0.51)"}, "edge_eV": {"r²SCAN, whole hole": 531.79, "r²SCAN, half a hole": 531.61, "LAK, whole hole": 531.67}, "mean_energy_eV": {"r²SCAN, whole hole": 538.73, "r²SCAN, half a hole": 538.83, "LAK, whole hole": 538.64}}, {"O": "atom 158", "neighbours_(and_how_many_O_each_metal_has)": "Zn at 1.93 Å (4 O), In at 2.07 Å (5 O), In at 2.12 Å (5 O)", "initial-state_shift_in_r²SCAN_eV": -0.16, "cross-section_in_Mb_at_every_0.5_eV_from_528_eV": {"r²SCAN, whole hole": "0.00 0.00 0.00 0.00 0.01 0.04 0.14 0.30 0.52 0.76 0.90 0.88 0.75 0.66 0.68 0.70 0.68 0.69 0.73 0.77 0.75 0.71 0.60 0.52 0.49 0.46 0.44 0.38 0.36 0.37 0.33 0.31 0.31 0.35 0.39 0.42 0.44 0.41 0.38 0.35 0.32"}, "peaks_in_eV_(and_Mb)": {"r²SCAN, whole hole": "533.2 (0.91), 537.5 (0.77), 546.0 (0.44)", "r²SCAN, half a hole": "533.2 (0.88), 538.0 (0.95), 545.6 (0.51)", "LAK, whole hole": "533.1 (0.89), 537.5 (0.75), 546.0 (0.43)"}, "edge_eV": {"r²SCAN, whole hole": 531.37, "r²SCAN, half a hole": 531.19, "LAK, whole hole": 531.31}, "mean_energy_eV": {"r²SCAN, whole hole": 538.38, "r²SCAN, half a hole": 538.5, "LAK, whole hole": 538.35}}, {"O": "atom 159", "neighbours_(and_how_many_O_each_metal_has)": "Zn at 2.01 Å (4 O), In at 2.14 Å (5 O), In at 2.23 Å (5 O), In at 2.32 Å (6 O)", "initial-state_shift_in_r²SCAN_eV": -0.12, "cross-section_in_Mb_at_every_0.5_eV_from_528_eV": {"r²SCAN, whole hole": "0.00 0.00 0.00 0.00 0.01 0.03 0.11 0.29 0.52 0.75 0.91 1.00 0.86 0.64 0.61 0.63 0.66 0.72 0.78 0.91 1.04 0.92 0.74 0.64 0.48 0.34 0.28 0.29 0.31 0.29 0.28 0.29 0.30 0.31 0.32 0.33 0.33 0.32 0.34 0.35 0.36"}, "peaks_in_eV_(and_Mb)": {"r²SCAN, whole hole": "533.5 (1.00), 538.0 (1.04)", "r²SCAN, half a hole": "533.7 (1.00), 537.9 (1.26)", "LAK, whole hole": "533.4 (0.98), 538.0 (0.98)"}, "edge_eV": {"r²SCAN, whole hole": 531.41, "r²SCAN, half a hole": 531.19, "LAK, whole hole": 531.37}, "mean_energy_eV": {"r²SCAN, whole hole": 538.09, "r²SCAN, half a hole": 538.24, "LAK, whole hole": 538.06}}, {"O": "atom 149", "neighbours_(and_how_many_O_each_metal_has)": "Zn at 1.98 Å (5 O), Zn at 1.99 Å (5 O), Zn at 2.00 Å (5 O), In at 2.12 Å (5 O)", "initial-state_shift_in_r²SCAN_eV": 0.04, "cross-section_in_Mb_at_every_0.5_eV_from_528_eV": {"r²SCAN, whole hole": "0.00 0.00 0.00 0.00 0.00 0.01 0.04 0.10 0.20 0.37 0.63 0.89 0.95 0.94 0.99 1.13 1.17 1.02 0.82 0.65 0.54 0.47 0.43 0.38 0.36 0.38 0.43 0.42 0.40 0.44 0.45 0.43 0.44 0.47 0.45 0.38 0.39 0.46 0.49 0.43 0.38"}, "peaks_in_eV_(and_Mb)": {"r²SCAN, whole hole": "535.8 (1.18), 544.6 (0.47), 546.9 (0.49)", "r²SCAN, half a hole": "536.1 (1.43), 540.6 (0.52), 542.3 (0.53), 544.3 (0.56), 546.6 (0.57)", "LAK, whole hole": "535.7 (1.14), 544.6 (0.46), 546.9 (0.49)"}, "edge_eV": {"r²SCAN, whole hole": 532.17, "r²SCAN, half a hole": 532.01, "LAK, whole hole": 532.1}, "mean_energy_eV": {"r²SCAN, whole hole": 538.74, "r²SCAN, half a hole": 538.91, "LAK, whole hole": 538.69}}, {"O": "atom 76", "neighbours_(and_how_many_O_each_metal_has)": "Zn at 1.97 Å (5 O), In at 2.04 Å (6 O), In at 2.15 Å (5 O), Zn at 2.41 Å (5 O)", "initial-state_shift_in_r²SCAN_eV": 0.03, "cross-section_in_Mb_at_every_0.5_eV_from_528_eV": {"r²SCAN, whole hole": "0.00 0.00 0.00 0.00 0.03 0.09 0.19 0.36 0.62 0.79 0.83 0.75 0.74 0.74 0.75 0.75 0.65 0.59 0.57 0.56 0.54 0.52 0.55 0.62 0.63 0.64 0.69 0.67 0.57 0.48 0.39 0.39 0.42 0.41 0.34 0.29 0.29 0.29 0.30 0.29 0.29"}, "peaks_in_eV_(and_Mb)": {"r²SCAN, whole hole": "532.8 (0.84), 535.3 (0.76), 541.1 (0.69), 544.1 (0.43)", "r²SCAN, half a hole": "533.8 (0.86), 535.0 (0.86), 541.0 (0.90), 543.8 (0.53)", "LAK, whole hole": "532.8 (0.81), 535.2 (0.74), 541.2 (0.67), 544.0 (0.41)"}, "edge_eV": {"r²SCAN, whole hole": 531.21, "r²SCAN, half a hole": 531.0, "LAK, whole hole": 531.15}, "mean_energy_eV": {"r²SCAN, whole hole": 538.34, "r²SCAN, half a hole": 538.48, "LAK, whole hole": 538.31}}, {"O": "atom 139", "neighbours_(and_how_many_O_each_metal_has)": "Zn at 1.92 Å (4 O), In at 2.15 Å (5 O), In at 2.25 Å (6 O), In at 2.33 Å (6 O)", "initial-state_shift_in_r²SCAN_eV": 0.19, "cross-section_in_Mb_at_every_0.5_eV_from_528_eV": {"r²SCAN, whole hole": "0.00 0.00 0.00 0.00 0.00 0.02 0.06 0.18 0.41 0.75 1.02 1.11 1.02 0.80 0.61 0.50 0.52 0.59 0.65 0.67 0.72 0.83 0.87 0.81 0.64 0.45 0.38 0.36 0.35 0.35 0.33 0.31 0.32 0.35 0.37 0.34 0.31 0.31 0.33 0.31 0.29"}, "peaks_in_eV_(and_Mb)": {"r²SCAN, whole hole": "533.5 (1.11), 539.0 (0.87), 545.0 (0.37)", "r²SCAN, half a hole": "533.5 (1.17), 539.1 (1.07), 544.5 (0.42)", "LAK, whole hole": "533.3 (1.09), 539.1 (0.83), 545.0 (0.36)"}, "edge_eV": {"r²SCAN, whole hole": 531.7, "r²SCAN, half a hole": 531.52, "LAK, whole hole": 531.65}, "mean_energy_eV": {"r²SCAN, whole hole": 538.24, "r²SCAN, half a hole": 538.35, "LAK, whole hole": 538.22}}, {"O": "atom 99", "neighbours_(and_how_many_O_each_metal_has)": "Zn at 1.94 Å (4 O), Zn at 2.01 Å (5 O), Zn at 2.04 Å (4 O), In at 2.05 Å (4 O)", "initial-state_shift_in_r²SCAN_eV": 0.13, "cross-section_in_Mb_at_every_0.5_eV_from_528_eV": {"r²SCAN, whole hole": "0.00 0.00 0.00 0.00 0.01 0.05 0.13 0.21 0.30 0.36 0.41 0.48 0.65 0.90 1.15 1.21 1.10 0.93 0.80 0.70 0.62 0.55 0.52 0.54 0.57 0.58 0.54 0.48 0.42 0.38 0.35 0.34 0.35 0.36 0.38 0.38 0.36 0.39 0.42 0.41 0.38"}, "peaks_in_eV_(and_Mb)": {"r²SCAN, whole hole": "535.4 (1.22), 540.4 (0.59), 547.1 (0.42)", "r²SCAN, half a hole": "535.9 (1.21), 546.6 (0.45)", "LAK, whole hole": "535.2 (1.16), 540.5 (0.56), 547.1 (0.41)"}, "edge_eV": {"r²SCAN, whole hole": 531.72, "r²SCAN, half a hole": 531.5, "LAK, whole hole": 531.7}, "mean_energy_eV": {"r²SCAN, whole hole": 538.69, "r²SCAN, half a hole": 538.88, "LAK, whole hole": 538.63}}, {"O": "atom 146", "neighbours_(and_how_many_O_each_metal_has)": "Zn at 1.95 Å (4 O), Zn at 1.96 Å (4 O), Zn at 1.98 Å (4 O), In at 2.30 Å (5 O)", "initial-state_shift_in_r²SCAN_eV": 0.29, "cross-section_in_Mb_at_every_0.5_eV_from_528_eV": {"r²SCAN, whole hole": "0.00 0.00 0.00 0.00 0.00 0.00 0.02 0.08 0.21 0.44 0.75 0.91 0.89 0.97 1.11 1.14 1.06 0.92 0.80 0.69 0.60 0.56 0.53 0.48 0.44 0.43 0.42 0.39 0.39 0.39 0.34 0.30 0.30 0.34 0.37 0.36 0.32 0.33 0.35 0.36 0.42"}, "peaks_in_eV_(and_Mb)": {"r²SCAN, whole hole": "535.3 (1.15), 545.1 (0.37)", "r²SCAN, half a hole": "535.9 (1.24), 544.7 (0.43)", "LAK, whole hole": "535.2 (1.14), 545.1 (0.36)"}, "edge_eV": {"r²SCAN, whole hole": 532.1, "r²SCAN, half a hole": 531.96, "LAK, whole hole": 532.01}, "mean_energy_eV": {"r²SCAN, whole hole": 538.34, "r²SCAN, half a hole": 538.53, "LAK, whole hole": 538.27}}], "mean_spectrum_of_those_atoms": {"cross-section_in_Mb_at_every_0.5_eV_from_528_eV": {"r²SCAN, whole hole": "0.00 0.00 0.00 0.00 0.01 0.03 0.09 0.21 0.39 0.61 0.79 0.87 0.84 0.83 0.87 0.87 0.83 0.77 0.72 0.69 0.67 0.63 0.58 0.56 0.51 0.47 0.46 0.44 0.41 0.39 0.36 0.35 0.36 0.37 0.38 0.37 0.37 0.38 0.38 0.37 0.36", "r²SCAN, half a hole": "0.00 0.00 0.00 0.01 0.03 0.07 0.15 0.27 0.43 0.61 0.75 0.82 0.85 0.87 0.92 0.97 0.99 0.96 0.91 0.87 0.84 0.79 0.75 0.70 0.64 0.61 0.58 0.55 0.52 0.47 0.43 0.42 0.44 0.44 0.43 0.43 0.43 0.44 0.42 0.40 0.41", "LAK, whole hole": "0.00 0.00 0.00 0.00 0.01 0.04 0.11 0.23 0.41 0.63 0.81 0.85 0.82 0.82 0.85 0.85 0.80 0.73 0.68 0.65 0.63 0.59 0.56 0.53 0.49 0.46 0.44 0.42 0.40 0.38 0.35 0.34 0.35 0.36 0.37 0.36 0.36 0.37 0.38 0.36 0.36"}, "peaks_in_eV_(and_Mb)": {"r²SCAN, whole hole": "533.5 (0.87), 535.3 (0.88)", "r²SCAN, half a hole": "535.9 (0.99)", "LAK, whole hole": "533.4 (0.85), 535.2 (0.86)"}, "edge_eV": {"r²SCAN, whole hole": 531.63, "r²SCAN, half a hole": 531.43, "LAK, whole hole": 531.56}, "mean_energy_eV": {"r²SCAN, whole hole": 538.45, "r²SCAN, half a hole": 538.59, "LAK, whole hole": 538.4}}, "run_times": ["r²SCAN ground state, with core levels and field gradients, in VASP (162 atoms): 558 s on 16 vCPUs (AMD EPYC).", "r²SCAN single point with a core hole, and its absorption at that density, in VASP, 8 runs (162 atoms): 1,314 to 2,376 s each on 16 vCPUs (AMD EPYC, Intel Xeon).", "r²SCAN single point with half a core hole, and its absorption at that density, in VASP, 8 runs (162 atoms): 1,489 to 2,909 s each on 16 vCPUs (AMD EPYC, Intel Xeon).", "LAK single point with a core hole, and its absorption at that density, in VASP, 8 runs (162 atoms): 1,620 to 3,146 s each on 16 vCPUs (AMD EPYC, Intel Xeon).", "LAK ground state, with core levels and field gradients, in VASP (162 atoms): 572 s on 16 vCPUs (Intel Xeon)."]}